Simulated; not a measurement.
{"title": "Diffusion of Rh through TaC, by Ta vacancies", "series": ["Guests in TaC, on the Ta site", "Rh in conducting carbides, on a metal's site"], "method": "Plane-wave PAW DFT in our DFT code, in a neutral periodic cell of the ideal crystal, of fixed size, at 0 K, with no zero-point energy or spin–orbit coupling. The learned potential PET-OMat-S 1.0 proposed starting structures, and gives none of the values. r²SCAN relaxed them with quicker settings: a 2×2×2 k-mesh, a smearing of 0.2 eV, coarser grids, larger cores for a host's late metals, and plane waves that fade out around 390 eV. r²SCAN's energies are single points at those structures, on a 5×5×5 mesh (interpolated from a coarser one) with that cutoff at 450 eV and a search for lower electronic and magnetic states, and are extrapolated from a smearing of 0.1 eV to none. PBEsol, RPBE and optB86b-vdW gave single points on the coarse mesh, with spin only where r²SCAN has moments and with those structures stretched to each one's own lattice, and take r²SCAN's correction for the mesh. Tantalum has 13 valence electrons.", "search": "The potential found 21 forms and tried 132 paths between them. r²SCAN then made 30 relaxations, screened the saddles that could matter by single points, and made 15 climbing-image elastic bands, from bent starts. No saddle's vibrations were calculated. The search allows one vacancy, within 5.7 Å of the guest, and at most one host atom on a wrong site, so it leaves out clusters of vacancies. This is diffusion through the perfect lattice, while in a real film grain boundaries are often much faster.", "definitions": "The migration barrier is the highest saddle of the lowest path found on which the guest can travel without end, over the defect's lowest form. The pair has to travel as a whole, so the vacancy must also get round the guest, or leave it and come back. A binding energy is positive where the two attract. The activation energies are the highest saddle over the lone guest on its site, with and without the cost of making the vacancy, and hold at low temperature while few guests are paired. But where a vacancy costs less than the binding energy, most guests on these sites are paired in equilibrium, so the one with equilibrium vacancies counts from the pair, and equals the migration barrier. Clusters aren't allowed for. A guest that prefers another sort of site has to pay that difference too. A removed host atom goes to a reservoir at either of two limits. Each is where the host meets that pure element (body-centred cubic Ta; diamond) or, if that comes first, where the other element's vacancies cost nothing. Each method has its own limits, which are named as in r²SCAN. These are outer bounds, which ignore antisites, the host's other compounds and any that the guest would form. A relaxation volume is by how much the defect would swell a free crystal, and directions are on the conventional cell's three axes.", "known_errors": "Against measurements, the main method's activation energies with equilibrium vacancies, taken at a pure element's chemical potential or midway between the two and not at these records' narrower limits, were 51% off on average (2.25 eV, and at worst 101% too high, for Mo in MoSi₂) for 10 cases in TiC, ZrC, NbC, NiAl, MoSi₂, TiSi₂, CoSi₂ and TiN, and 9 were too high. That misses our mark for the values. The other functionals erred alike. The cell's size and the search's limits explain a part. The rest, which wasn't tested, is probably that real samples are off stoichiometry, and diffuse by clusters of defects or along boundaries. So diffusion in a real film may be many decades faster. The barrier wasn't checked apart from the other terms. In tests, a final mesh 1.6 times as dense moved 9 barriers by 0.01 eV on average (0.4% of their size, and 0.03 eV at most), and 21 vacancies' formation energies by 0.03 eV on average (1.4% of their size, and 0.13 eV at most). Cells of twice the size moved 14 barriers by 0.09 eV on average (3.0% of their size, and 0.39 eV at most), and 12 vacancies' formation energies by 0.07 eV on average (2.3% of their size, and 0.29 eV at most). VASP in our DFT code's place moved 7 barriers by 0.01 eV on average (0.3% of their size, and 0.02 eV at most), and 4 vacancies' formation energies by 0.01 eV on average (0.3% of their size, and 0.02 eV at most). The search can miss a lower path or form. Of 53 routes that a test searched again, twice as hard and with other potentials, 4 ended with a saddle or a resting form over 0.1 eV lower, and 2 with one that much higher, by up to 23% of the barrier. Binding energies are less sure in proportion. The denser mesh moved 7 of them by 0.03 eV on average (9% of their size, and 0.06 eV at most), and the larger cells moved 10 by 0.04 eV (10%, and 0.14 eV at most).", "host": {"name": "TaC", "structure": "rock salt", "space_group": "Fm-3m (225)", "r²SCAN lattice constants, Å": [4.462, 4.462, 4.462], "r²SCAN bulk modulus, GPa": 336, "supercell": "128 sites, at least 12.62 Å from their images", "formation energy, eV per atom": {"r²SCAN": -0.74, "PBEsol": -0.68, "RPBE": -0.65, "optB86b-vdW": -0.7}, "r²SCAN mean Bader charges, e": {"Ta": 2.01, "C": -2.01}, "r²SCAN chemical potentials, in eV from the pure elements'": {"Ta-rich (where C vacancies cost nothing)": {"Ta": -0.85, "C": -0.63}, "C-rich": {"Ta": -1.48, "C": 0.0}}}, "values": {"migration barrier, eV": {"r²SCAN": 4.63, "PBEsol": 4.86, "RPBE": 4.43, "optB86b-vdW": 4.71}, "vacancy's formation energy, eV": {"against pure Ta": {"r²SCAN": 3.47, "PBEsol": 4.18, "RPBE": 3.37, "optB86b-vdW": 3.87}, "Ta-rich (where C vacancies cost nothing)": {"r²SCAN": 2.63, "PBEsol": 3.24, "RPBE": 2.48, "optB86b-vdW": 3.07}, "C-rich": {"r²SCAN": 2.0, "PBEsol": 2.81, "RPBE": 2.07, "optB86b-vdW": 2.48}}, "activation energy with equilibrium vacancies, eV": {"Ta-rich (where C vacancies cost nothing)": {"r²SCAN": 6.92, "PBEsol": 7.77, "RPBE": 6.59, "optB86b-vdW": 7.46}, "C-rich": {"r²SCAN": 6.29, "PBEsol": 7.34, "RPBE": 6.17, "optB86b-vdW": 6.86}}, "binding energy of the lowest pair, eV": {"r²SCAN": 0.34, "PBEsol": 0.33, "RPBE": 0.33, "optB86b-vdW": 0.33}, "activation energy at a fixed concentration of vacancies, eV": {"r²SCAN": 4.29, "PBEsol": 4.53, "RPBE": 4.11, "optB86b-vdW": 4.38}, "r²SCAN binding energy of a pair 5.46 Å apart, partly with the quicker settings, eV": -0.02, "the path's highest hop that moves the guest": {"in which": "the guest moves 2.68 Å", "its top over the lowest pair, eV": {"r²SCAN": 2.23, "PBEsol": 2.32, "RPBE": 2.04, "optB86b-vdW": 2.23}}, "directions": "That barrier is for travel in all three dimensions.", "agreement": "r²SCAN, PBEsol, RPBE and optB86b-vdW put the migration barrier from 4.43 to 4.86 eV, a spread of 9% of r²SCAN's value."}, "rates": {"about": "Each is log₁₀ of a rate in s⁻¹, as ν exp(−E/kT) with that functional's energy. ν is 3.4 THz, the frequency in a sine-shaped well of the limiting hop's r²SCAN height, length and mass. That leaves out the entropy and the number of equivalent hops, which can add two or more decades, and an error of 0.1 eV is 0.75 decades at 400 °C.", "one pair's passages over the highest saddle": {"100 °C": {"r²SCAN": -50.0, "PBEsol": -53.1, "RPBE": -47.3, "optB86b-vdW": -51.1}, "400 °C": {"r²SCAN": -22.1, "PBEsol": -23.9, "RPBE": -20.7, "optB86b-vdW": -22.8}, "800 °C": {"r²SCAN": -9.2, "PBEsol": -10.3, "RPBE": -8.3, "optB86b-vdW": -9.6}}}, "the lowest form, in r²SCAN": {"form": "The guest is on a site of Ta, 0.0 Å from its centre. Empty site: Ta (4.5 Å from the guest).", "guest's nearest atoms' distances, Å": {"C": [2.17, 2.23, 2.23, 2.24, 2.24, 2.25]}, "guest's Bader charge, e": 0.57, "guest's Bader volume, Å³": 12.5, "guest's moment, μB": 0.0, "relaxation volume, Å³": -3.1, "atoms around the guest (x y z from it, Å)": "C 2.17 0.00 0.00; C 0.00 0.00 2.23; C 0.00 2.23 0.00; C 0.00 -2.24 0.00; C 0.00 0.00 -2.24; C -2.25 0.00 0.00; Ta -2.23 0.01 2.20; Ta -2.23 2.20 0.01; Ta 0.00 2.22 2.22; Ta 0.00 -2.22 -2.22; Ta -2.23 -0.01 -2.21; Ta -2.23 -2.21 -0.01; Ta -0.01 -2.23 2.22; Ta -0.01 2.22 -2.23; Ta 2.28 2.18 -0.01; Ta 2.28 -0.01 2.18; Ta 2.28 -2.19 0.00; Ta 2.28 0.00 -2.19"}, "the highest saddle, in r²SCAN": {"on a hop in which": "an atom of Ta moves 3.01 Å", "that atom's nearest atoms' distances, Å": {"C": [1.94, 2.04, 2.15, 2.15]}, "guest's nearest atoms' distances, Å": {"C": [2.0, 2.15, 2.15, 2.41, 2.41]}, "guest's Bader charge, e": 0.22, "guest's Bader volume, Å³": 13.0, "guest's moment, μB": 0.0, "relaxation volume, Å³": 5.6, "atoms around the guest (x y z from it, Å)": "C 0.20 0.20 -1.98; C -2.09 0.18 0.45; C 0.18 -2.09 0.45; C 0.29 2.34 0.49; C 2.34 0.29 0.49; Ta 1.17 1.16 2.06; Ta -2.06 0.19 -1.84; Ta 0.19 -2.06 -1.83; Ta -2.01 -2.01 0.43; C -0.06 -0.06 2.94; Ta 0.19 2.41 -1.80; Ta 2.41 0.19 -1.80; Ta -2.02 2.38 0.52; Ta 2.38 -2.02 0.52; Ta -2.09 0.22 2.68; Ta 0.22 -2.09 2.68; C -2.04 -2.04 -1.81"}, "path": {"about": "Energies here are r²SCAN's with the quicker settings, over form A, which is the lowest with the final ones. These hops can be repeated without end, and each round advances the guest by 1.58 Å along [1 1 0] on average.", "forms": {"A": {"energy, eV": 0.0, "form": "The guest is on a site of Ta, 0.0 Å from its centre. Empty site: Ta (4.5 Å from the guest)."}, "B": {"energy, eV": 0.53, "form": "The guest is on a site of Ta, 0.24 Å from its centre. Empty site: Ta (2.9 Å from the guest)."}}, "hops": [{"from": "B", "to": "B", "in which": "an atom of Ta moves 3.01 Å", "top, eV": 4.47}, {"from": "B", "to": "B", "in which": "the guest moves 2.68 Å", "top, eV": 2.23}]}, "run_times": ["r²SCAN relaxation of the perfect supercell, in our DFT code (128 atoms): 65 s on 16 vCPUs (AMD EPYC).", "r²SCAN single points at the full cutoff, on the fine mesh with a search for lower electronic states, and on the coarse mesh, in our DFT code, 2 runs (127 to 128 atoms): 529 to 735 s each on 16 vCPUs (AMD EPYC).", "single points in PBEsol, RPBE, optB86b-vdW, in our DFT code, 2 runs (127 to 128 atoms): 109 to 124 s each on 8 vCPUs (AMD EPYC).", "relaxations of a reference crystal or molecule in each functional, in our DFT code, 8 runs (1 to 8 atoms): 5 to 21 s each on 8 vCPUs (AMD EPYC).", "a search for forms and paths with the learned potential PET-OMat-S 1.0, which only proposes structures (127 atoms): 1,938 s on 8 vCPUs (AMD EPYC).", "a stretch of the search for the lowest path, which is many r²SCAN relaxations and elastic bands, in our DFT code (127 atoms): 541 s on one H100.", "r²SCAN single points at the full cutoff, on the fine mesh with a search for lower electronic states, and on the coarse mesh, in our DFT code, 4 runs (127 to 128 atoms): 33 to 38 s each on one H100.", "single points in PBEsol, RPBE, optB86b-vdW, in our DFT code, 2 runs (127 to 128 atoms): 14 to 20 s each on one H100.", "a search for single sites' forms with the learned potential PET-OMat-S 1.0, which only proposes structures, 2 runs (127 to 128 atoms): 91 to 352 s each on 4 vCPUs (Intel Xeon).", "r²SCAN relaxations of one site, in our DFT code, 2 runs (127 to 128 atoms): 223 to 320 s each on 8 vCPUs (AMD EPYC, AMD EPYC 9755)."]}